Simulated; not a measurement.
{"formula": "NaBaAlS3", "space_group": "Pnma", "property": "band gap", "method": {"name": "HSE06, without phonons or spin–orbit coupling, but for the values that name the coupling", "program": "dft", "known_error": "In our tests on 150 semiconductors to which it gave 1 to 4 eV, HSE06 missed the measured gap by 0.3 eV on average, and was up to about 1 eV too narrow in ionic ones."}, "caution": "The crystal's structure or ground state is in some doubt; see the notes after the results.", "structure": {"cell": {"a": 19.763, "b": 8.845, "c": 6.887}, "sites": [["Na", "4a", 0, 0, 0], ["Na", "4c", 0.102, 0.25, 0.3246], ["Ba", "8d", 0.169, 0.5104, 0.7361], ["Al", "4c", 0.3133, 0.25, 0.749], ["Al", "4c", 0.457, 0.25, 0.8924], ["S", "4c", 0.0572, 0.25, 0.7518], ["S", "4c", 0.2422, 0.25, 0.9973], ["S", "4c", 0.2488, 0.25, 0.4878], ["S", "4c", 0.4543, 0.25, 0.2169], ["S", "8d", 0.1108, 0.5575, 0.2697]], "relaxed_in": "r²SCAN", "starting_structure": "a measured one from the Crystallography Open Database"}, "values": {"band_gap_eV": 3.65, "gap_type": "direct", "valence_top_at": "Γ", "conduction_bottom_at": "Γ", "least_direct_gap_eV": 3.65, "band_gap_with_spin_orbit_eV": 3.65}, "ground_state": {"method": "r²SCAN", "program": "dft", "energy_above_hull_meV_per_atom": 0, "band_gap_eV": 3.1, "magnetic_order": "none"}, "notes_on_the_results": {"notes": ["Spin–orbit coupling doesn't change the gap in r²SCAN on this structure, and so is taken not to change HSE06's.", "The remaining notes are on the crystal's structure and ground state.", "The crystal's relaxation moved far from the starting structure."]}, "run_times": {"this_property": ["HSE06 single point with band energies (48 atoms, 4 k-points, bands at 3 k-points): 41 s on 32 vCPUs (AMD EPYC).", "r²SCAN+SOC single point with band energies (48 atoms, 8 k-points, with a search for the band edges over many further k-points): 63 s on 16 vCPUs (AMD EPYC).", "Together these used 39 vCPU-minutes.", "Of these, the runs added for a study of the band edges with spin–orbit coupling (methods run: r²SCAN+SOC) used 17 vCPU-minutes.", "A calculation may also rest on runs that weren't added for it."]}}